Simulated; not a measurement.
{"formula": "Ra2YUO6", "space_group": "I4/m", "property": "relaxed structure and formation energy", "method": {"name": "r²SCAN+U (U = 1 eV on uranium)", "program": "dft", "known_error": "On oxides and halides of Ce and uranium in our tests, it missed measured formation enthalpies by 0.04 eV per atom on average."}, "notes": ["DFT took every step of the relaxation. No distortion of lower symmetry was looked for, except any that an order of spins or orbitals brings, so the crystal may be unstable against one.", "The values with spin–orbit coupling rest on a further run, with no atom moved and the spins started along c. All the others leave it out.", "The hull is built from a list of measured and predicted phases of these elements, in the same method. Most of those were relaxed by a learned potential and then loosely by DFT, which in a few left the potential's cell as it was.", "The energies of the metals with a U, and of O₂, F₂ and Cl₂, each have a shift that is fitted to measured formation enthalpies.", "A label such as O1 counts that element's sites, in the structure's order.", "Nearly all the compounds of Ra from which the hull is built are copies of like elements' compounds, so a missing competing phase is likelier than usual.", "The moments on uranium are the spins alone, without the orbital moment, which opposes the spin and is usually as large or larger. The real moments on uranium, and their order, may be quite different, or they may vanish.", "Radium and uranium have no stable isotopes, so this crystal is radioactive.", "Its gap is called direct or indirect in the zone of the magnetic cell, which is twice as large as the crystal's primitive cell and folds its bands.", "The formation energy isn't corrected for spin–orbit coupling.", "In our tests on UO₂, CeO₂ and CeF₃, the gap in r²SCAN+U was about 1 to 3 eV too narrow (against the measured gaps in Chen and Kaltsoyannis, J. Phys. Chem. C 126, 11426, 2022; Lukens et al., Chemical Science, 2023; and Itoh et al., Journal of Luminescence, 2009).", "With spin–orbit coupling a gap in r²SCAN+U is usually too narrow, so it needn't be nearer the real one than the gap without.", "r²SCAN+U can choose the wrong magnetic order, or give one to a crystal that really has none."], "caution": "Some of these results are doubtful; see the notes after them.", "values": {"formation_energy_eV_per_atom": -3.546, "energy_above_hull_meV_per_atom": 0, "band_gap_eV": 2.84, "gap_is_direct": true, "least_direct_gap_eV": 2.84, "density_g_per_cm3": 8.51, "volume_Å3_per_atom": 17.07, "magnetic_order": "antiferromagnetic", "kind_of_order_is_decided_in_this_method": false, "net_moment_μB_per_formula_unit": 0.0, "band_gap_with_spin_orbit_eV": 2.59, "dimensions_of_bonding": 3, "is_polar": false, "nearest_neighbours_Å": {"U–O": 2.16, "Y–O": 2.26, "Ra–O": 2.93}, "neighbours": {"Ra": "12 O (4 at 2.93, 4 at 3.11 and 4 at 3.31 Å) [RaO₁₂ cuboctahedron]", "Y": "6 O at 2.26 Å [YO₆ octahedron]", "U": "6 O at 2.16 Å [UO₆ octahedron]", "O1": "1 U at 2.16 Å, 1 Y at 2.26 Å and 4 Ra at 3.11 Å", "O2": "1 U at 2.16 Å, 1 Y at 2.26 Å and 4 Ra (2 at 2.93 and 2 at 3.31 Å)"}, "shortest_distances_of_other_pairs_Å": {"Ra–Y": 3.81, "Ra–U": 3.81}, "lowest_mixture_of_other_formulas": [{"formula": "Ra17U11O42", "space_group": "P-1", "share_of_atoms": 0.438, "formation_energy_eV_per_atom": -3.324, "structure_is_by_analogy": true}, {"formula": "Ra3UO6", "space_group": "P2_1/c", "share_of_atoms": 0.312, "formation_energy_eV_per_atom": -3.179, "structure_is_by_analogy": true}, {"formula": "Y2O3", "space_group": "Ia-3", "share_of_atoms": 0.25, "formation_energy_eV_per_atom": -3.96, "structure_is_from": "the Materials Project"}], "energy_above_that_mixture_meV_per_atom": -109}, "structure": {"cell": {"a": 6.212, "c": 8.85}, "sites": [["Ra", "4d", 0, 0.5, 0.25], ["Y", "2a", 0, 0, 0], ["U", "2b", 0, 0, 0.5], ["O", "4e", 0, 0, 0.2557], ["O", "8h", 0.2253, 0.2865, 0]], "relaxed_in": "r²SCAN+U (U = 1 eV on uranium)", "before_relaxation": {"source": "a guess, made by putting other elements into another crystal's structure, with its cell estimated from like compounds, by learned potentials and a fit to DFT's volumes", "space_group": "I4/m", "cell": {"a": 6.213, "c": 8.915}, "sites": [["Ra", "4d", 0, 0.5, 0.25], ["Y", "2a", 0, 0, 0], ["U", "2b", 0, 0, 0.5], ["O", "4e", 0, 0, 0.2555], ["O", "8h", 0.2052, 0.3068, 0]]}}, "notes_on_the_results": {"notes": ["The lowest orders that were compared lie within 1 meV per magnetic atom of each other, so in this method the crystal would order only below about 10 K, if at all, unless other pairs of spins couple more strongly.", "Through its 12 O, Ra shares faces with 6 Ra, 4 Y and 4 U, and corners with 12 Ra. Through its 6 O, Y shares faces with 8 Ra, and corners with 6 U. Through its 6 O, U shares faces with 8 Ra, and corners with 6 Y.", "The formation energy is relative to bcc Ra, hcp Y (ferromagnetic in r²SCAN, unlike the real metal; the moments lower that metal by about 40 meV per Y atom), uranium's fitted energy and O₂'s fitted energy.", "Another structure of this formula, one built by analogy with a form of Ba₂YUO₆, in space group Fm-3m, lies 3 meV per atom above the crystal, which counts as a tie, and has nearly the same volume.", "The relaxed crystal is itself among the listed phases, one built by analogy with a form of Ba₂YUO₆.", "The magnetic order is undecided, since the lowest states are too close to rank with confidence.", "The gap depends on the order: in r²SCAN+U and on the same k-points, another state, with a net moment of 1.0 μB per formula unit, has a gap that is 0.06 eV narrower.", "Occupations of the f shells' natural orbitals, out of 1 for each spin, with U = 1 eV on uranium: U, majority 1.00, 0.23 × 3, 0.08 × 3 and minority 0.18 × 2, 0.17, 0.08 × 3, 0.00. These 5f orbitals are found without spin–orbit coupling, which would mix them, so the real states are combinations of them.", "The electrons with a U may settle in several states, and this is the lowest that a search found in this cell."]}, "run_times": {"relaxation_and_ground_state": ["r²SCAN+U single point, 9 runs: from 8 s (10 atoms, 4×4×4 k-mesh, light settings) to 85 s (10 atoms, 6×6×6 k-mesh, spin-polarised) on 4 vCPUs (Intel Xeon), summing to 6.2 min.", "r²SCAN+U single point, 2 runs (20 atoms, spin-polarised): 24 s (108 k-points) and 27 s (32 k-points, light settings) on 16 vCPUs.", "r²SCAN+U search for the lowest filling of the orbitals, 2 runs (spin-polarised, light settings): 56 s (20 atoms, 12 k-points) and 83 s (10 atoms, 16 k-points) on 4 vCPUs (Intel Xeon).", "r²SCAN+U relaxation (10 atoms, 4×4×4 k-mesh, spin-polarised, 6 steps): 1.8 min on 4 vCPUs (Intel Xeon).", "r²SCAN+U single point with band energies, 3 runs (20 atoms, spin-polarised): from 36 s (24 k-points, bands at 13 k-points) to 1.7 min (108 k-points, bands at 134 k-points) on 16 vCPUs (Intel Xeon), summing to 3.8 min.", "r²SCAN+U+SOC single point with band energies, 2 runs (20 atoms, 24 k-points): 95 s (bands at 13 k-points) and 14 min (with a search for the band edges over many further k-points) on 16 vCPUs (AMD EPYC).", "Together these used 6.0 vCPU-hours."]}}